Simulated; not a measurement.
{"formula": "EuSiTeO6", "space_group": "P312", "property": "magnetic ground state among collinear orders", "method": {"name": "r²SCAN", "program": "dft", "known_error": "On compounds whose moments are Eu's in our tests, it told rightly whether a magnet has a net moment or is an antiferromagnet in 40 of 65, gave a net moment to 25 of the 51 antiferromagnets, and gave moments to all 6 that have no magnetic order. Its competing phases and elements may have used any of our builds. Put on one zero, their energies agreed within 0.13 meV per atom in nine of ten, but about one magnetic run in fifty ended in another state."}, "notes": ["The moments are spins alone, and a site's is that within a sphere whose radius is about 0.4 of its atom's shortest bond.", "The values with spin–orbit coupling rest on a further run, with no atom moved and the spins started along c. All the others leave it out.", "r²SCAN can make the volume of a compound of divalent Eu 5% too small.", "r²SCAN can choose the wrong magnetic order in a metal."], "caution": "Some of these results are doubtful; see the notes after them.", "values": {"magnetic_order": "antiferromagnetic", "kind_of_order_is_decided_in_this_method": false, "net_moment_μB_per_formula_unit": 0.0, "site_moments_μB": {"Eu": [6.64, -6.64]}, "with_spin_orbit": {"sizes_of_spin_moments_μB": {"Eu": 6.6}}, "without_it_on_the_same_k_points": {"sizes_of_spin_moments_μB": {"Eu": 6.63}}, "list_of_orders": [{"order": "the ground state's order (spins opposed in 2/3 of the Eu–Eu pairs at 4.98 Å and none at 5.33 Å)", "energy_meV_per_magnetic_atom": -1.7}, {"order": "spins opposed in 2/3 of the Eu–Eu pairs at 4.98 Å and half at 5.33 Å", "energy_meV_per_magnetic_atom": -0.8}, {"order": "spins opposed in 2/3 of the Eu–Eu pairs at 4.98 Å and all at 5.33 Å", "energy_meV_per_magnetic_atom": -0.4}, {"order": "parallel spins", "energy_meV_per_magnetic_atom": 0}]}, "structure": {"cell": {"a": 4.983, "c": 5.33}, "sites": [["Eu", "1a", 0, 0, 0], ["Si", "1d", "1/3", "2/3", 0.5], ["Te", "1f", "2/3", "1/3", 0.5], ["O", "6l", 0.0219, 0.3916, 0.6961]], "relaxed_in": "r²SCAN", "starting_structure": "a calculated one from the Open Quantum Materials Database"}, "ground_state": {"method": "r²SCAN", "program": "dft", "energy_above_hull_meV_per_atom": 100}, "notes_on_the_results": {"notes": ["By their coarse meshes of k-points, the list's energies can be several meV off.", "Going by its formulas, the lowest mixture of competing phases holds more trivalent Eu than the crystal does. r²SCAN binds that ion too weakly, and so puts the crystal too low against that mixture.", "The magnetic order is undecided, since the lowest states are too close to rank with confidence. One of them has a net moment of 6.9 μB per formula unit, and the values are for another. Spins are opposed in 2/3 of the Eu–Eu pairs at 4.98 Å and in none at 5.33 Å. The spins form alternating (100) layers, 4.3 Å apart.", "This is the lowest state found from seven collinear starts. The list's distances and energies, per Eu, are from rougher runs with fewer k-points, on the structure relaxed from parallel spins. With the full k-points, and relaxed only where that promised a gain, this state lies 1.5 meV per Eu below parallel spins. Relaxing this order promised next to no gain, so its structure is the one to which the parallel start relaxed. The list leaves out further states, from 0.0 up.", "r²SCAN puts europium's filled 4f states too high, which often closes a gap. In that functional the crystal's electrons nearly fill whole bands, so the real one may well be a semiconductor.", "Spin–orbit coupling takes the ground state's density of states at the Fermi level from 0.39 to 0.67 per eV per atom. So large a change may come from a sharp peak, and is then unreliable."]}}